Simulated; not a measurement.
{"formula": "MnCr2O4", "space_group": "Fd-3m", "property": "band gap and magnetic moments under pressure", "method": {"name": "r²SCAN+U (U = 1.7 eV on Mn and 1 eV on Cr), from cells of slightly less and more volume with the shape and atoms relaxed, at 0 K", "program": "dft", "known_error": "In our tests of r²SCAN on nine mostly stiff crystals without moments, the gap's dE/d ln V was on average 1.0 eV from the measured one and its dE/dP 7 meV per GPa, though a soft crystal's error per GPa can be many times that, and those tests say nothing of a magnet's slopes."}, "notes": ["The remaining notes are on the crystal's structure and ground state.", "In our tests on oxides, the gap in r²SCAN with a U missed measured ones by 0.5 eV on average, and was about as often too wide as too narrow.", "r²SCAN+U can choose the wrong magnetic order, or give one to a crystal that really has none."], "caution": "Some of these results are doubtful; see the notes after them.", "structure": {"origin_choice": 2, "cell": {"a": 8.45}, "sites": [["Mn", "8a", 0.125, 0.125, 0.125], ["Cr", "16d", 0.5, 0.5, 0.5], ["O", "32e", 0.2641, 0.2641, 0.2641]], "relaxed_in": "r²SCAN+U (U = 1.7 eV on Mn and 1 eV on Cr)", "starting_structure": "a measured one from the Crystallography Open Database"}, "values": {"gap_slope_with_pressure_meV_per_GPa": -2.9, "gap_slope_with_log_volume_eV": 0.55, "least_direct_gap_slope_with_log_volume_eV": null, "log_moment_slope_with_log_volume": 0.23, "hydrostatic_bulk_modulus_GPa": 187}, "measured": ["The measured bulk modulus is 199.2 GPa, by x-ray diffraction under pressure, on a powder (Liu et al., Solid Earth Sciences, 2016).", "A bulk modulus that is fitted to volumes under pressure depends on how fast the fit lets it rise with pressure, and can be off by several per cent. At room temperature it also tends to lie below its value at 0 K.", "Measured: bulk modulus 212 GPa (powder, 300 K, synchrotron XRD in helium-loaded diamond-anvil cell)."], "ground_state": {"method": "r²SCAN+U", "program": "dft", "energy_above_hull_meV_per_atom": 0, "band_gap_eV": 2.84, "magnetic_order": "ferrimagnetic"}, "notes_on_the_results": {"notes": ["With 2% less and more volume (steps of 0.02 in ln V), and the shape and atoms relaxed, in the same magnetic order, the pressure changes by +3.91 and −3.59 GPa, which is a bulk modulus of 187 GPa.", "The r²SCAN+U gap changes by −12 meV when squeezed and by +10 meV when stretched, so dE/d ln V is 0.55 eV and dE/dP is −2.9 meV per GPa.", "The least direct gap changes by −79 meV when squeezed and by −23 meV when stretched. Those make no single slope. The squeezed side alone gives a dE/d ln V of 3.94 eV and the stretched side −1.17, and neither counts as a result.", "The integral of the spin density's size, which is 1.53 μB per atom, changes by −0.47% when squeezed and by +0.47% when stretched, so d ln m/d ln V is 0.23. The net moment doesn't change.", "A slope of under 1 eV in the volume is within the method's error, so even its sign is unsure.", "The remaining notes are on the crystal's structure and ground state.", "The lowest calculated mixture of competing phases rests on the fitted energy of Cr, with which that metal's compounds are usually off by 0.1 eV for each of its atoms, and seldom by over 0.3. Alloys and other metal-rich compounds of Cr are left out in r²SCAN+U, and one of them might lower the mixture."]}, "run_times": {"this_property": ["r²SCAN+U relaxation in a fixed cell, 3 runs (14 atoms, 7×7×7 k-mesh, spin-polarised): from 7 s (1 step) to 12 s (3 steps) on 16 vCPUs (AMD EPYC), summing to 31 s.", "r²SCAN+U single point with band energies, 3 runs (14 atoms, 7×7×7 k-mesh, spin-polarised): from 15 s (bands at 23 k-points) to 16 s (bands at 24 k-points) on 4 vCPUs (AMD EPYC), summing to 47 s.", "Together these used 11 vCPU-minutes."]}}